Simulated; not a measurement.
{"formula": "TlCdPuTe3", "space_group": "Cmcm", "property": "relaxed structure and formation energy", "method": {"name": "r²SCAN+rVV10", "program": "dft", "known_error": "On compounds of Pa to Cm in our tests, with or without rVV10, it missed over 50 measured formation enthalpies by 0.07 to 0.08 eV per atom and 147 volumes by 2.2% on average."}, "notes": ["A learned potential took the relaxation's first steps, and DFT finished it. No distortion of lower symmetry was looked for, except any that an order of spins or orbitals brings, so the crystal may be unstable against one.", "The values with spin–orbit coupling rest on a further run, with no atom moved and the spins started along c. All the others leave it out. With Pa to Cm we haven't tested the coupling's effect on the formation energy against measurement, and it can differ much between functionals and between programs.", "The hull is built from a list of measured and predicted phases of these elements, in the same method. Most of those were relaxed by a learned potential and then loosely by DFT, which in a few left the potential's cell as it was.", "In our tests the cohesive energies of Th to Cm missed by up to 1 eV per atom.", "Without spin–orbit coupling, which lowers free atoms of Tl, Pb, Bi and Po, the cohesive energy is too high.", "The density takes Pu's mass number as 244.", "A label such as Te1 counts that element's sites, in the structure's order.", "Our list of phases has no other structure of this formula, so none was compared.", "A partly filled 5f shell has several states in r²SCAN, and a calculation can end in one that is up to 0.1 eV per atom above the lowest, with another gap and another ranking of the magnetic orders.", "The moments on plutonium are the spins alone, without the orbital moment, which opposes the spin and is usually as large or larger. The real moments on plutonium, and their order, may be quite different, or they may vanish. With five 5f electrons plutonium's real moment is about 1 μB at most, and with six it is zero, so a larger spin here doesn't mean a larger real moment.", "Plutonium has no stable isotope, so this crystal is radioactive.", "r²SCAN+rVV10 can choose the wrong magnetic order, or give one to a crystal that really has none."], "caution": "Some of these results are doubtful; see the notes after them.", "values": {"formation_energy_eV_per_atom": -0.854, "energy_above_hull_meV_per_atom": 14, "cohesive_energy_eV_per_atom": 3.34, "band_gap_eV": 0.37, "gap_is_direct": false, "least_direct_gap_eV": 0.73, "density_g_per_cm3": 7.8, "volume_Å3_per_atom": 33.48, "magnetic_order": "ferromagnetic", "kind_of_order_is_decided_in_this_method": false, "net_moment_μB_per_formula_unit": 5.0, "formation_energy_with_spin_orbit_eV_per_atom": -0.81, "band_gap_with_spin_orbit_eV": 0.35, "dimensions_of_bonding": 3, "is_polar": false, "nearest_neighbours_Å": {"Cd–Te": 2.8, "Pu–Te": 3.15, "Tl–Te": 3.5}, "neighbours": {"Tl": "8 Te (2 at 3.50, 4 at 3.57 and 2 at 4.01 Å) and 2 Cd at 3.85 Å", "Cd": "4 Te (2 at 2.80 and 2 at 2.87 Å) and 4 Pu at 3.74 Å [CdTe₄ tetrahedron, angles 103 to 111°]", "Pu": "6 Te (4 at 3.15 and 2 at 3.20 Å) and 4 Cd at 3.74 Å [PuTe₆ octahedron, angles 86 to 94°]", "Te1": "2 Cd at 2.87 Å (103° apart), 2 Pu at 3.20 Å and 2 Tl at 3.50 Å", "Te2": "1 Cd at 2.80 Å, 2 Pu at 3.15 Å and 3 Tl (2 at 3.57 and 1 at 4.01 Å)"}, "lowest_mixture_of_other_formulas": [{"formula": "TlPuTe2", "space_group": "R-3m", "share_of_atoms": 0.667, "formation_energy_eV_per_atom": -1.043, "structure_is_from": "Alexandria"}, {"formula": "CdTe", "space_group": "F-43m", "share_of_atoms": 0.333, "formation_energy_eV_per_atom": -0.517, "structure_is_from": "the Materials Project"}], "energy_above_that_mixture_meV_per_atom": 14}, "structure": {"cell": {"a": 4.503, "b": 15.169, "c": 11.762}, "sites": [["Tl", "4c", 0, 0.2408, 0.25], ["Cd", "4c", 0, 0.5348, 0.25], ["Pu", "4a", 0, 0, 0], ["Te", "4c", 0, 0.9175, 0.25], ["Te", "8f", 0, 0.3605, 0.5542]], "relaxed_in": "r²SCAN+rVV10", "before_relaxation": {"source": "a calculated one from the Open Quantum Materials Database", "space_group": "Cmcm", "cell": {"a": 4.518, "b": 15.624, "c": 11.755}, "sites": [["Tl", "4c", 0, 0.2402, 0.25], ["Cd", "4c", 0, 0.5332, 0.25], ["Pu", "4a", 0, 0, 0], ["Te", "4c", 0, 0.9184, 0.25], ["Te", "8f", 0, 0.3649, 0.5515]]}}, "notes_on_the_results": {"notes": ["Through its 8 Te, Tl shares faces with 2 Tl, edges with 4 Tl, 3 Cd and 6 Pu, and corners with 4 Cd and 4 Pu. Through its 4 Te, Cd shares edges with 3 Tl and 4 Pu, and corners with 4 Tl and 2 Cd (Cd–Te–Cd 103°). Through its 6 Te, Pu shares edges with 6 Tl, 4 Cd and 2 Pu, and corners with 4 Tl and 2 Pu (Pu–Te–Pu 134°).", "The formation energy is relative to hcp Tl, hcp Cd, distorted δ-Pu (not its usual form, antiferromagnetic in r²SCAN+rVV10, unlike the real metal) and trigonal Te.", "The magnetic order is undecided, since the lowest states are too close to rank with confidence.", "The gap depends on the order: in r²SCAN+rVV10 and on the same k-points, another state, with opposed spins and no net moment, has a gap that is 0.13 eV wider.", "The band gap is indirect, from Γ to a point near k = (0.44, 0.96, 0). Both edges of the gap belong to the majority spin. The least direct gap within one spin lies at a point near k = (0.44, 0.96, 0). Here k is in the reciprocal axes of the conventional cell.", "Spin–orbit coupling changes the gap by at most a third, and on average narrows the direct gaps by under a third of the least one, so the bands are taken not to be inverted by it.", "In r²SCAN+rVV10, a gap as narrow as this crystal's is often half the real one, or less."]}, "run_times": {"relaxation_and_ground_state": ["The learned potential PET-OMat, first guess at the structure, which DFT may not use (12 atoms): 13 s on 4 vCPUs (AMD EPYC).", "r²SCAN+rVV10 single point, 3 runs (12 atoms, spin-polarised): from 2.1 min to 4.8 min (both of those: 48 k-points, light settings) on 4 vCPUs (Intel Xeon), summing to 10 min.", "r²SCAN+rVV10 single point, 10 runs (spin-polarised): from 62 s (12 atoms, 48 k-points, light settings) to 19 min (24 atoms, 54 k-points) on 16 vCPUs (Intel Xeon), summing to 47 min.", "r²SCAN+rVV10 relaxation, 5 runs (spin-polarised): from 2.9 min (12 atoms, 120 k-points, 2 steps) to 17 min (24 atoms, 80 k-points, 5 steps) on 16 vCPUs (Intel Xeon), summing to 41 min.", "r²SCAN+rVV10 relaxation (24 atoms, 54 k-points, spin-polarised, 5 steps): 29 min on 32 vCPUs (Intel Xeon).", "r²SCAN+rVV10 single point with band energies, 3 runs (12 atoms, spin-polarised): from 76 s (48 k-points, bands at 14 k-points) to 2.9 min (160 k-points, bands at 84 k-points) on 16 vCPUs (Intel Xeon), summing to 6.8 min.", "r²SCAN+rVV10+SOC single point with band energies, 2 runs (12 atoms, 48 k-points): 13 min (bands at 14 k-points) and 34 min (with a search for the band edges over many further k-points) on 16 vCPUs (Intel Xeon).", "Together these used 54 vCPU-hours."]}}